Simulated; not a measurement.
{"formula": "TaWO6", "space_group": "Fm-3m", "property": "optical response and colour of a metal", "method": {"name": "r²SCAN", "program": "dft", "known_error": "In our tests on 21 metals, its reflectance near 633 nm missed the measured one by 4 percentage points in the median, but by 19 to 28 in copper, TiN and AuAl₂, and in an earlier test by 38 in VN."}, "notes": ["The spectrum is that of independent particles, without local fields or spin–orbit coupling. The free electrons' damping isn't calculated, but taken as 0.1 eV. The transitions between bands are smeared by 0.1 eV, and their lifetimes, which would smooth peaks and dips, are left out.", "A reflectance is a flat surface's at normal incidence, and the colour is that of its mirror reflection in daylight. They and ε are means over polarisations. The film is free-standing and has that mean ε, and the sunlight is AM1.5G. The sphere is far smaller than the wavelength, and a value for a range is a mean over photon energy.", "These are the figures of the magnetic order that is given, and can change much with that order. The plasma energy and colour can be far off if the moments are false.", "The lowest plasmon is taken as the first energy at which ε₁ rises through zero with an ε₂ under 2, or under 5 if that zero is sharp. The strongest peak of energy loss can lie far higher.", "The remaining notes are on the crystal's structure and ground state.", "Without a U, r²SCAN can turn an insulating oxide or halide with moments into a metal.", "r²SCAN can give a metal moments that are too large, or that the real one lacks, and can choose the wrong order."], "structure": {"cell": {"a": 7.719}, "sites": [["Ta", "4a", 0, 0, 0], ["W", "4b", 0.5, 0.5, 0.5], ["O", "24e", 0.2544, 0, 0]], "relaxed_in": "r²SCAN", "starting_structure": "a calculated one from the Alexandria database"}, "values": {"unscreened_plasma_energy_of_free_electrons_eV": 2.27, "lowest_plasmon_eV": 1.06, "interband_onset_eV": null, "width_of_clear_window_above_plasmon_eV": 1.65, "reflectance_percent": {"450 nm": 26, "550 nm": 17, "633 nm": 13, "650 nm": 13}, "permittivity_at_633_nm": {"ε1": 4.6, "ε2": 0.08}, "interband_ε2": {"0.5 eV": 3.1, "0.75 eV": 1.0, "1 eV": 0.6, "1.25 eV": 0.39, "1.5 eV": 0.26, "2 eV": 0.01, "3 eV": 3.7, "5 eV": 5.8}, "colour_CIELAB": {"L*": 48, "a*": 1, "b*": -15, "C*": 15}, "sunlight_absorbed_by_an_opaque_piece_percent": 78, "daylight_through_a_10_nm_film_percent": 93, "absorption_of_a_small_sphere_in_water_um2_per_um3": {"400 to 700 nm": 2.2, "700 to 1350 nm": 4.9}, "mean_interband_ε2_from_800_to_2500_nm": 0.81}, "ground_state": {"method": "r²SCAN", "program": "dft", "energy_above_hull_meV_per_atom": 160, "magnetic_order": "ferromagnetic"}, "notes_on_the_results": {"notes": ["With the transitions between bands, the lowest plasmon lies at 1.06 eV, where the mean ε₁ rises through zero and ε₂, with the free electrons' part, is 0.97.", "Up to 8 eV, the mean ε₂ of the transitions between bands has local peaks of 6.9 at 4.6 eV and 4.4 at 6.3 eV. It is already over 1 at 0.3 eV, the lowest energy that is looked at, so no onset is given. But it falls under 1 higher up. Counting only energies below 5 eV, it stays there longest from 0.76 eV, and that stretch ends at 2.72 eV. It stays under 1 from the plasmon up to 2.72 eV, which is a clear window of 1.65 eV.", "Between 0.5 and 5 eV, a small sphere of it in water absorbs with its most prominent peak at 0.84 eV, where its cross-section for each volume is 53 μm² per μm³ and ε is −3.3 + 1.7i. The sphere's plasmon needs ε₁ near −3.5 and a small ε₂."]}, "run_times": {"this_property": ["r²SCAN single point with independent-particle optics (8 atoms, 9×9×9 k-mesh, 46 empty bands, spin-polarised): 4.7 min on 4 vCPUs (AMD EPYC)."]}}